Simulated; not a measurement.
{"formula": "Zr6VGa2", "space_group": "P-62m", "property": "electric field gradients and quadrupole couplings", "method": {"name": "r²SCAN", "program": "dft", "known_error": "In our tests on 74 crystals, none a known magnet or with a U, 83 quadrupole couplings lay typically 10% from the measured ones, but small ones can be far off, and in four salts with nearly degenerate d orbitals Fe's Mössbauer splittings were mostly 1.6 to 3 times too large."}, "notes": ["The gradients are for atoms at rest. Vzz is the tensor's principal value of largest size. A coupling is the size of eQVzz/h, for the isotope's tabulated quadrupole moment Q (Stone, IAEA, INDC(NDS)-0833, 2021). A site's number counts its element's sites in the structure's order.", "The gradients are those of the magnetic state, whose order, uneven filling of the orbitals or slight distortion can give a site a gradient or an asymmetry that the structure's symmetry forbids. Where it makes a site's atoms differ, the largest is given. An NQR line leaves out the hyperfine field of that order, which would split it.", "The remaining notes are on the crystal's structure and ground state.", "r²SCAN can give a metal moments that are too large, or that the real one lacks, and can choose the wrong order."], "caution": "Some of these results are doubtful; see the notes after them.", "values": {"sites": {"Zr1": {"Vzz_1e21_V_per_m2": -2.12, "asymmetry": 0.09, "isotope": "91Zr", "quadrupole_coupling_size_MHz": 9.03, "highest_NQR_line_MHz": 2.71}, "Zr2": {"Vzz_1e21_V_per_m2": 2.88, "asymmetry": 0.76, "isotope": "91Zr", "quadrupole_coupling_size_MHz": 12.3, "highest_NQR_line_MHz": 3.38}, "V": {"Vzz_1e21_V_per_m2": -1.27, "asymmetry": 0.0, "isotope": "51V", "quadrupole_coupling_size_MHz": 1.6, "highest_NQR_line_MHz": 0.343}, "Ga": {"Vzz_1e21_V_per_m2": 2.06, "asymmetry": 0.0, "Vzz_axis": "along c", "isotope": "69Ga", "quadrupole_coupling_size_MHz": 8.52, "highest_NQR_line_MHz": 4.26}}}, "structure": {"cell": {"a": 7.346, "c": 3.998}, "sites": [["Zr", "3f", 0.4147, 0, 0], ["Zr", "3g", 0.7534, 0, 0.5], ["V", "1a", 0, 0, 0], ["Ga", "2d", "1/3", "2/3", 0.5]], "relaxed_in": "r²SCAN", "starting_structure": "a calculated one from the Alexandria database"}, "ground_state": {"method": "r²SCAN", "program": "dft", "energy_above_hull_meV_per_atom": 63, "magnetic_order": "ferrimagnetic", "kind_of_order_is_decided_in_this_method": false}, "notes_on_the_results": {"notes": ["By Löwdin's projections, Ga's p orbital along the axis of Vzz holds 0.91 electrons, and the two across it 0.94 each on average. These counts move charge from anions to cations, so they compare only between sites with like neighbours, and to about 0.03 electron. In our tests an imbalance of under 0.2 electron followed the gradient poorly.", "At Zr1, Zr2 and V, a coarser mesh of k-points may change the gradient by up to a quarter, or by 0.04 × 10²¹ V/m² where it is small.", "The remaining notes are on the crystal's structure and ground state.", "The magnetic order is undecided, since the lowest states are too close to rank with confidence."]}, "run_times": {"this_property": ["r²SCAN single point with electric field gradients, 2 runs (9 atoms, spin-polarised): 97 s (1,296 k-points) and 2.9 min (2,541 k-points) on 16 vCPUs (AMD EPYC).", "r²SCAN single point (9 atoms, 672 k-points, spin-polarised): 4.8 min on 4 vCPUs (AMD EPYC).", "Together these used 91 vCPU-minutes."]}}